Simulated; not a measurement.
{"material": "Hf0.5Zr0.5O2 with Lu on 6.25% of the cation sites and compensating vacancies on 1.56% of the O sites, as a (001) film at 0% biaxial strain", "series": ["Hf0.5Zr0.5O2 with 2 X on cation sites and 1 anion vacancy, in a cell of 32 formula units, as a (001) film at 0% strain: the element X changes", "Fluorite oxides with 2 Lu on cation sites and 1 anion vacancy, in a cell of 32 formula units, as a (001) film at 0% strain: the host changes", "Hf0.5Zr0.5O2 with 2 Lu on cation sites and 1 anion vacancy, in a cell of 32 formula units, as a (001) film: the strain changes"], "method": "Plane-wave PAW DFT in our DFT code, with static nuclei, in a neutral periodic cell of 32 formula units, Hf15Zr15Lu2O63. Structures were searched with the learned potential PET-MAD, which also proposed the steps, and relaxed on r²SCAN+rVV10's forces at the k-point (¼, ¼, ¼). Values in r²SCAN, PBEsol and LDA are each relaxed again in that functional, on its own lattice, and HSE06's are single points on the r²SCAN+rVV10 structures. Energies, gaps and charges are taken on four k-points that include Γ, after a search for lower electronic states, which also tries spin in the main method, and in the others if the gap is narrow. A gap is between the last filled and the first empty level there, a defect's included. The smooth cutoff is centred at 570 eV, or 510 eV in HSE06. The film is a bulk cell with no surfaces, whose plane is held at this strain from the same composition's stress-free polar phase (positive is tensile). It can stretch and shear out of that plane. The polar phase's long axis is a, its polar and spacer layers alternate along b, and its polar axis is c. Space groups are those of the pure oxides. The starting state was tested for a plateau by relaxing its atoms further, towards 0.001 eV/Å, and then its cell if they moved, and any fall of over 0.5 meV per formula unit was kept. The reversed states and any minimum on a route weren't tested so. The cations are in one fixed quasi-random arrangement. Coordinations are Hoppe's effective ones, with their weighted bond lengths. The dopants' and vacancies' sites aren't searched again in the reversed state, so it can differ in energy. Uniform reversal is a climbing elastic band on which the rows of anions along c are held in step, as is the ions' net shift along a and b. The atoms are otherwise free. A barrier is its top over the starting state. That top wasn't tested for a second unstable direction, so a lower way may lie beside it. The polarisation is half the charge that a reversal moves along c, by Berry phases. Those phases, and the images' and the reversed state's energies, are at (¼, ¼, ¼). The steepest slope is the field along c at which the band's own path would run downhill throughout. Nothing is relaxed in a field, so it only estimates the intrinsic coercive field. Real films switch by nuclei and moving walls, at lower fields. The free path holds no atoms, and its barrier depends on the cell's size. It was searched with PET-MAD, on which its way between the saddles rests. The other methods have only the saddle that is highest in the main one.", "known_errors": ["The checks against measurements give mean differences, for r²SCAN+rVV10 unless another method is named. Our marks were set beforehand. A value's is in brackets, and changes between compositions or stresses have to be within 50% of their size, with 80% going the right way.", "The polarisation by the tetragonal route, against spontaneous ones inferred from Y-doped HfO2 films: 12% off on 3 values (mark 20%). This met our marks.", "That polarisation, against √3 times the remanent one of (111) HfO2 films with Ce, Y or Zr: 2.1 times as large on 5 values (mark 20%); the changes are 46% off; 2 of 2 go the right way. This missed our marks. A remanent value counts only the part of a film that is polar and switches.", "The steepest slope of a uniform reversal's energy against its polarisation, on the route where it's least, against the coercive fields along c of (111) HfO2 films with Ce, Y or Zr: 7.7 times as large on 5 values (mark 50%). This missed our marks. Films switch by nuclei and moving walls.", "Barriers have no measured values. Other dopants weren't checked, nor the effects of vacancies or strain.", "VASP's r²SCAN+rVV10 differs by 4% on 22 barriers (of 74 meV per formula unit on average).", "In undoped crystals, on 24 barriers (of 106 meV per formula unit on average), the differences from the RPA are 5% for r²SCAN+rVV10, 7% for r²SCAN, 5% for PBEsol, 9% for LDA and 12% for HSE06.", "The free path is searched twice, the second time harder, and the lower sound one is kept. ", "Our DFT code warns that the Berry phases' mesh is coarse, but 2×2×4 k-points changed 15 polarisations by 0.3% at most.", "Another quasi-random arrangement of the dopants changed 48 uniform barriers by 11% on average, and 37 meV per formula unit at most."], "doubts": ["Some of these results are doubtful; see the notes after them."], "starting_state": {"r²SCAN+rVV10": {"a_b_c_A": [5.255, 5.051, 5.086], "angles_deg": [89.7, 89.9, 90.0], "volume_per_cation_site_A3": 33.75, "by_element": {"Lu": {"coordination": 6.3, "bond_A": 2.217, "bader_charge_e": 2.21}, "Hf": {"coordination": 6.7, "bond_A": 2.131, "bader_charge_e": 2.73}, "Zr": {"coordination": 6.6, "bond_A": 2.142, "bader_charge_e": 2.69}, "O": {"coordination": 3.4, "bond_A": 2.139, "bader_charge_e": -1.36}}, "mean_anion_shifts_from_fluorite_A": {"tetragonal_along_a": 0.342, "polar_along_c": 0.272, "antipolar_along_c": 0.268}, "mean_stress_in_the_plane_GPa": 0.0}, "gap_eV": {"r²SCAN+rVV10": 3.8, "HSE06": 4.93}}, "uniform_reversal": {"by the tetragonal structure": {"motion": "The threefold oxygens go back through their fluorite sites, and the same layers end polar.", "barrier_meV_per_formula_unit": {"r²SCAN+rVV10": 46.9, "r²SCAN": 49.8, "PBEsol": 46.4, "LDA": 41.9, "HSE06": 45.5}, "polarisation_uC_per_cm2": {"r²SCAN+rVV10": 49.4, "r²SCAN": 47.7, "PBEsol": 50.0, "LDA": 51.9}, "steepest_slope_as_a_field_there_and_back_MV_per_cm": {"r²SCAN+rVV10": [11.1, 9.1], "r²SCAN": [10.8, 9.8], "PBEsol": [11.1, 9.1], "LDA": [10.4, 8.8]}, "reversed_state's_energy_meV_per_formula_unit": {"r²SCAN+rVV10": 10.9, "r²SCAN": 11.0, "PBEsol": 10.2, "LDA": 9.8}, "r²SCAN+rVV10": {"tetragonal_minimum": "yes", "anions'_mean_travel_against_the_cations_A": 0.539, "effective_charge_of_an_anion_over_that_travel_e": -1.96, "images": {"charge_switched_uC_per_cm2": [0.0, 6.4, 13.2, 21.1, 31.1, 38.9, 47.5, 58.9, 69.0, 77.6, 85.4, 92.3, 98.7], "energy_meV_per_formula_unit": [0.0, 6.7, 21.9, 37.5, 44.2, 41.5, 38.3, 42.6, 46.7, 42.1, 29.8, 16.9, 10.9], "largest_force_left_eV_per_A": 0.05}}, "top": {"r²SCAN+rVV10": {"a_b_c_A": [5.255, 5.051, 5.088], "angles_deg": [90.9, 90.4, 90.0], "volume_per_cation_site_A3": 33.76, "by_element": {"Lu": {"coordination": 6.7, "bond_A": 2.232, "bader_charge_e": 2.22}, "Hf": {"coordination": 6.3, "bond_A": 2.123, "bader_charge_e": 2.73}, "Zr": {"coordination": 6.3, "bond_A": 2.138, "bader_charge_e": 2.69}, "O": {"coordination": 3.2, "bond_A": 2.136, "bader_charge_e": -1.36}}, "mean_anion_shifts_from_fluorite_A": {"tetragonal_along_a": 0.288, "polar_along_c": -0.099, "antipolar_along_c": -0.084}, "mean_stress_in_the_plane_GPa": 0.1}, "gap_eV": {"r²SCAN+rVV10": 4.21, "HSE06": 5.42}}}, "with the layers changing roles": {"motion": "The spacer layers turn polar as the polar ones turn into spacers. Halfway is the Pbcn structure, or the tetragonal one where the antipolar shift vanishes.", "barrier_meV_per_formula_unit": {"r²SCAN+rVV10": 51.7, "PBEsol": 49.3, "LDA": 48.1, "HSE06": 48.4}, "polarisation_uC_per_cm2": {"r²SCAN+rVV10": 49.3, "r²SCAN": 47.4, "PBEsol": 49.8, "LDA": 51.8}, "steepest_slope_as_a_field_there_and_back_MV_per_cm": {"r²SCAN+rVV10": [11.0, 9.6], "PBEsol": [10.8, 8.7], "LDA": [10.3, 9.0]}, "reversed_state's_energy_meV_per_formula_unit": {"r²SCAN+rVV10": 14.4, "r²SCAN": 13.8, "PBEsol": 14.8, "LDA": 15.9}, "no_field": "In r²SCAN the band takes another way, or is too irregular for one.", "antipolar_shift_near_halfway_A": {"r²SCAN+rVV10": 0.03, "r²SCAN": 0.15, "PBEsol": 0.03, "LDA": 0.03}, "r²SCAN+rVV10": {"anions'_mean_travel_against_the_cations_A": 0.538, "effective_charge_of_an_anion_over_that_travel_e": -1.96, "images": {"charge_switched_uC_per_cm2": [0.0, 8.3, 15.9, 23.6, 32.4, 38.9, 44.3, 52.5, 60.1, 68.1, 80.0, 89.8, 98.6], "energy_meV_per_formula_unit": [0.0, 10.5, 27.6, 40.9, 45.8, 44.3, 42.4, 43.7, 48.7, 51.7, 43.5, 24.9, 14.4], "largest_force_left_eV_per_A": 0.05}}, "top": {"r²SCAN+rVV10": {"a_b_c_A": [5.255, 5.051, 5.092], "angles_deg": [90.1, 91.6, 90.0], "volume_per_cation_site_A3": 33.77, "by_element": {"Lu": {"coordination": 6.5, "bond_A": 2.227, "bader_charge_e": 2.21}, "Hf": {"coordination": 6.2, "bond_A": 2.119, "bader_charge_e": 2.73}, "Zr": {"coordination": 6.4, "bond_A": 2.138, "bader_charge_e": 2.69}, "O": {"coordination": 3.2, "bond_A": 2.133, "bader_charge_e": -1.36}}, "mean_anion_shifts_from_fluorite_A": {"tetragonal_along_a": 0.291, "polar_along_c": -0.092, "antipolar_along_c": 0.102}, "mean_stress_in_the_plane_GPa": -0.5}, "gap_eV": {"r²SCAN+rVV10": 4.12, "HSE06": 5.29}}}, "across the cation planes": {"motion": "The threefold oxygens go on through a plane of cations, by the Pbcm structure. That moves charge the opposite way to the other two routes.", "barrier_meV_per_formula_unit": {"r²SCAN+rVV10": 153.9, "r²SCAN": 165.7, "PBEsol": 156.0, "LDA": 154.0, "HSE06": 184.0}, "polarisation_uC_per_cm2": {"r²SCAN+rVV10": 66.6, "r²SCAN": 67.7, "PBEsol": 66.4, "LDA": 66.4}, "steepest_slope_as_a_field_there_and_back_MV_per_cm": {"r²SCAN+rVV10": [17.7, 16.3], "r²SCAN": [18.1, 17.8], "PBEsol": [17.6, 17.0], "LDA": [18.5, 17.2]}, "reversed_state's_energy_meV_per_formula_unit": {"r²SCAN+rVV10": 3.0, "r²SCAN": 3.1, "PBEsol": 2.8, "LDA": 2.6}, "r²SCAN+rVV10": {"anions'_mean_travel_against_the_cations_A": 0.705, "effective_charge_of_an_anion_over_that_travel_e": -2.02, "images": {"charge_switched_uC_per_cm2": [0.0, 7.7, 18.4, 31.9, 48.4, 66.4, 84.4, 100.8, 114.8, 125.5, 133.2], "energy_meV_per_formula_unit": [0.0, 9.0, 42.6, 91.1, 135.1, 153.8, 135.3, 89.7, 41.7, 11.6, 3.0], "largest_force_left_eV_per_A": 0.07}}, "top": {"r²SCAN+rVV10": {"a_b_c_A": [5.255, 5.051, 4.97], "angles_deg": [90.4, 90.0, 90.0], "volume_per_cation_site_A3": 32.98, "by_element": {"Lu": {"coordination": 5.9, "bond_A": 2.213, "bader_charge_e": 2.2}, "Hf": {"coordination": 6.2, "bond_A": 2.113, "bader_charge_e": 2.71}, "Zr": {"coordination": 6.1, "bond_A": 2.126, "bader_charge_e": 2.67}, "O": {"coordination": 3.1, "bond_A": 2.112, "bader_charge_e": -1.35}}, "mean_anion_shifts_from_fluorite_A": {"tetragonal_along_a": 0.357, "polar_along_c": 0.611, "antipolar_along_c": 0.611}, "mean_stress_in_the_plane_GPa": 0.2}, "gap_eV": {"r²SCAN+rVV10": 3.72, "HSE06": 4.77}}}}, "easiest_uniform_route": {"r²SCAN+rVV10": "by the tetragonal structure", "PBEsol": "by the tetragonal structure", "LDA": "by the tetragonal structure", "HSE06": "by the tetragonal structure"}, "lowest_free_path_found": {"search": "PET-MAD relaxed 14 paths, towards 3 reversed states. The one that was kept, by its r²SCAN+rVV10 top, began as the route across the cation planes, taken by single rows of oxygen. It has 8 high summits in PET-MAD, of which r²SCAN+rVV10 refined 1.", "barrier_meV_per_formula_unit": {"r²SCAN+rVV10": 33.5, "r²SCAN": 33.0, "PBEsol": 30.6, "LDA": 33.5, "HSE06": 34.7}, "PET-MAD": {"deepest_well_on_the_way_under_both_polar_states_meV_per_formula_unit": 40}, "r²SCAN+rVV10": {"barrier_eV_per_cell": 1.07, "barrier_over_the_lowest_uniform_one": 0.71, "rows_of_oxygen_at_the_top": {"under a fifth of the way": 0, "on their way": 3, "over four fifths of the way": 5}}, "top": {"r²SCAN+rVV10": {"a_b_c_A": [5.255, 5.051, 5.106], "angles_deg": [92.9, 90.2, 90.0], "volume_per_cation_site_A3": 33.84, "by_element": {"Lu": {"coordination": 6.4, "bond_A": 2.215, "bader_charge_e": 2.21}, "Hf": {"coordination": 6.6, "bond_A": 2.125, "bader_charge_e": 2.72}, "Zr": {"coordination": 6.6, "bond_A": 2.142, "bader_charge_e": 2.68}, "O": {"coordination": 3.4, "bond_A": 2.135, "bader_charge_e": -1.36}}, "mean_anion_shifts_from_fluorite_A": {"tetragonal_along_a": 0.282, "polar_along_c": 0.862, "antipolar_along_c": 0.861}, "mean_stress_in_the_plane_GPa": 0.4}, "gap_eV": {"r²SCAN+rVV10": 4.11, "HSE06": 5.25}}}, "changes": {"from": "Hf0.5Zr0.5O2 with Lu on 6.25% of the cation sites and compensating vacancies on 1.56% of the O sites, stress-free", "the barrier to uniform reversal by the tetragonal structure, in meV per formula unit": {"r²SCAN+rVV10": 1.3, "r²SCAN": 3.2, "PBEsol": 2.6, "LDA": 2.1, "HSE06": 1.2, "methods_agree_on_the_sign": "too close to tell"}, "the barrier to uniform reversal with the layers changing roles, in meV per formula unit": {"r²SCAN+rVV10": 1.6, "PBEsol": 1.1, "LDA": 3.1, "HSE06": 0.2, "methods_agree_on_the_sign": "too close to tell among these, but there is no value in r²SCAN"}, "the barrier to uniform reversal across the cation planes, in meV per formula unit": {"r²SCAN+rVV10": 2.9, "r²SCAN": 2.9, "PBEsol": 2.8, "LDA": 3.1, "HSE06": 2.4, "methods_agree_on_the_sign": "yes"}, "the barrier on the lowest free path found, in meV per formula unit": {"r²SCAN+rVV10": -7.8, "r²SCAN": -9.0, "PBEsol": -8.7, "LDA": -1.4, "HSE06": -5.3, "methods_agree_on_the_sign": "too close to tell", "note": "The two paths lead to different reversed states, by different routes, which the methods can rank differently."}, "the polarisation that reverses by the tetragonal structure, in μC/cm²": {"r²SCAN+rVV10": 0.1, "r²SCAN": -0.1, "PBEsol": 0.0, "LDA": 0.0, "methods_agree_on_the_sign": "too close to tell"}, "the polarisation that reverses across the cation planes, in μC/cm²": {"r²SCAN+rVV10": 0.1, "r²SCAN": 0.1, "PBEsol": 0.1, "LDA": 0.1, "methods_agree_on_the_sign": "too close to tell"}}, "r²SCAN+rVV10_structure_at_the_top_by_the_tetragonal_structure": {"cell_A": [[10.511, 0.0, 0.0], [0.0, 10.101, 0.0], [-0.076, -0.153, 10.175]], "fractional_positions": {"Lu": "0.9909 0.0074 0.0266; 0.2499 0.5099 0.2806", "Hf": "0.9923 0.0064 0.5271; 0.0018 0.2552 0.7756; 0.9941 0.5016 0.5240; 0.0127 0.7523 0.2725; 0.2397 0.2448 0.5260; 0.2396 0.7411 0.5264; 0.5120 0.2423 0.2815; 0.5004 0.2506 0.7755; 0.5125 0.5105 0.0133; 0.4955 0.5030 0.5205; 0.5082 0.7417 0.2736; 0.7578 0.0070 0.7760; 0.7368 0.2469 0.0315; 0.7417 0.2445 0.5316; 0.7411 0.7572 0.0229", "Zr": "0.0134 0.2505 0.2733; 0.9958 0.5096 0.0288; 0.0033 0.7506 0.7767; 0.2522 0.0007 0.2724; 0.2519 0.9968 0.7672; 0.2364 0.2361 0.0086; 0.2547 0.5037 0.7752; 0.2428 0.7505 0.0217; 0.4934 0.0042 0.0218; 0.4914 0.0027 0.5226; 0.5033 0.7531 0.7666; 0.7611 0.0049 0.2795; 0.7582 0.5024 0.2760; 0.7584 0.5074 0.7755; 0.7457 0.7471 0.5226", "O": "0.1457 0.1251 0.1470; 0.1021 0.1134 0.3940; 0.1441 0.1140 0.6415; 0.1056 0.1260 0.8917; 0.1128 0.3733 0.1338; 0.1568 0.3606 0.3914; 0.0873 0.3608 0.6314; 0.1562 0.3665 0.8781; 0.1443 0.6286 0.1428; 0.1027 0.6205 0.3999; 0.1462 0.6129 0.6464; 0.1037 0.6201 0.8952; 0.0985 0.8706 0.1419; 0.1685 0.8608 0.3838; 0.0897 0.8626 0.6311; 0.1560 0.8652 0.8814; 0.3926 0.1575 0.1402; 0.3544 0.1359 0.3980; 0.3948 0.1286 0.6496; 0.3512 0.1226 0.8921; 0.4131 0.3908 0.3681; 0.3423 0.3797 0.6363; 0.4005 0.3741 0.9093; 0.4008 0.6105 0.1478; 0.3623 0.6448 0.4038; 0.3961 0.6247 0.6494; 0.3574 0.6277 0.8988; 0.3400 0.8955 0.1216; 0.4190 0.8973 0.3645; 0.3429 0.8803 0.6258; 0.4054 0.8838 0.8765; 0.6414 0.1147 0.1516; 0.6082 0.1142 0.4033; 0.6432 0.1215 0.6546; 0.5978 0.1328 0.9032; 0.5805 0.3648 0.1361; 0.6644 0.3579 0.3841; 0.5870 0.3640 0.6346; 0.6547 0.3792 0.8916; 0.6529 0.6178 0.1401; 0.6049 0.6104 0.3910; 0.6468 0.6164 0.6403; 0.6070 0.6306 0.8898; 0.5818 0.8557 0.1247; 0.6641 0.8546 0.3735; 0.5907 0.8643 0.6278; 0.6532 0.8800 0.8864; 0.8861 0.1430 0.1548; 0.8554 0.1321 0.4070; 0.8951 0.1334 0.6514; 0.8464 0.1439 0.8966; 0.8421 0.3914 0.1265; 0.9123 0.3890 0.3776; 0.8402 0.3865 0.6322; 0.9113 0.3962 0.8790; 0.8990 0.6353 0.1531; 0.8550 0.6294 0.4019; 0.8970 0.6316 0.6497; 0.8534 0.6372 0.9023; 0.8377 0.8883 0.1328; 0.9150 0.8884 0.3798; 0.8376 0.8932 0.6252; 0.9005 0.8885 0.8728"}}, "notes_on_the_results": {"doubts": ["In r²SCAN the band with the layers changing roles settled on another way than in r²SCAN+rVV10, so its top (46.8 meV per formula unit) isn't counted as this route's barrier.", "In PET-MAD the free path passes through a structure 40 meV per formula unit below both polar states. The barrier that is given counts from the start, and the climb out of that structure is larger."]}, "run_times": ["tighter r²SCAN+rVV10 relaxations of the phases in our DFT code, 6 runs (95 atoms): 68 to 176 s each on 8 vCPUs (AMD EPYC 9755, Intel Xeon).", "one route's r²SCAN+rVV10 relaxations and elastic bands in our DFT code, with starts and steps from PET-MAD, 3 runs (95 atoms): 692 to 986 s each on 8 vCPUs (AMD EPYC 9755).", "a search for paths with PET-MAD, and its r²SCAN+rVV10 saddles in our DFT code, 2 runs (95 atoms): 940 to 1,282 s each on 16 vCPUs (Intel Xeon 6975P-C).", "r²SCAN+rVV10 single points in our DFT code, with a search for lower electronic states and Bader charges (95 atoms): 2,475 s on 8 vCPUs (AMD EPYC 9755).", "the phases, bands and saddle relaxed again in r²SCAN, in our DFT code, with steps from PET-MAD (95 atoms): 3,188 s on 8 vCPUs (AMD EPYC 9755).", "tighter r²SCAN relaxations of the phases in our DFT code (95 atoms): 357 s on 8 vCPUs (AMD EPYC 9755).", "r²SCAN single points in our DFT code, with a search for lower electronic states (95 atoms): 1,097 s on 8 vCPUs (AMD EPYC 9755).", "the phases, bands and saddle relaxed again in PBEsol, in our DFT code, with steps from PET-MAD (95 atoms): 1,837 s on 8 vCPUs (AMD EPYC 9755).", "tighter PBEsol relaxations of the phases in our DFT code (95 atoms): 222 s on 8 vCPUs (AMD EPYC 9755).", "PBEsol single points in our DFT code, with a search for lower electronic states (95 atoms): 282 s on 8 vCPUs (Intel Xeon 6975P-C).", "the phases, bands and saddle relaxed again in LDA, in our DFT code, with steps from PET-MAD (95 atoms): 1,436 s on 8 vCPUs (AMD EPYC 9755).", "tighter LDA relaxations of the phases in our DFT code (95 atoms): 193 s on 8 vCPUs (AMD EPYC 9755).", "LDA single points in our DFT code, with a search for lower electronic states (95 atoms): 174 s on 8 vCPUs (AMD EPYC 9755).", "HSE06 single points in our DFT code, with a search for lower electronic states (95 atoms): 77 s on one H100.", "r²SCAN+rVV10 single points in our DFT code, with a search for lower electronic states and Berry phases (95 atoms): 2,791 s on 8 vCPUs (AMD EPYC 9755).", "r²SCAN single points in our DFT code, with a search for lower electronic states and Berry phases (95 atoms): 2,953 s on 8 vCPUs (AMD EPYC 9755).", "PBEsol single points in our DFT code, with a search for lower electronic states and Berry phases (95 atoms): 722 s on 8 vCPUs (Intel Xeon 6975P-C).", "LDA single points in our DFT code, with a search for lower electronic states and Berry phases (95 atoms): 619 s on 8 vCPUs (AMD EPYC 9755)."]}